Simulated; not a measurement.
{"formula": "CaCu3Ru4O12", "space_group": "Im-3", "property": "vacancy", "of": {"defect": "Ca vacancy", "charge": 0}, "method": {"name": "r²SCAN supercell, relaxed in a fixed cell", "program": "dft", "known_error": "In 25 pure metals the vacancy's energy was 0.3 eV from the measured one on average and up to 1.1 eV off; no alloy or metallic compound was checked, and of magnetic compounds only two oxides, whose O vacancies were 0.3 and 0.9 eV too high."}, "notes": ["It is in a ferrimagnetic supercell of 80 atoms that repeats every 10.5 Å.", "In the compound the chemical potential of Ca is at most its element's, and wherever it is lower, the vacancy costs less by as much.", "The remaining notes are on the crystal's structure and ground state.", "r²SCAN binds monovalent Cu in oxides too weakly against divalent Cu and the metal, by about 0.1 eV for each Cu atom in our test against measurement. So it makes Cu₂O unstable against CuO and Cu, though the real one is stable.", "Without a U, r²SCAN can turn an insulating oxide or halide with moments into a metal.", "r²SCAN can give a metal moments that are too large, or that the real one lacks, and can choose the wrong order."], "caution": "The crystal's structure or ground state is in some doubt; see the notes after the results.", "structure": {"cell": {"a": 7.411}, "sites": [["Ca", "2a", 0, 0, 0], ["Cu", "6b", 0, 0.5, 0.5], ["Ru", "8c", 0.25, 0.25, 0.25], ["O", "24g", 0, 0.1724, 0.3082]], "relaxed_in": "r²SCAN", "starting_structure": "a measured one from the Crystallography Open Database"}, "values": {"formation_energy_with_its_atom_put_in_its_element_eV": 5.94, "the_same_with_no_atom_moved_eV": 6.62, "element_as": "fcc Ca (space group Fm-3m)", "change_of_net_moment_muB": 2.0}, "ground_state": {"method": "r²SCAN", "program": "dft", "energy_above_hull_meV_per_atom": 5, "magnetic_order": "ferrimagnetic"}, "notes_on_the_results": {"notes": ["Relaxing moves the nearest atoms: 12 O by 0.07 Å outwards.", "A learned potential (PET-OMat) gave DFT its first guess, and found no other low minimum by pushing the atoms around this vacancy.", "The remaining notes are on the crystal's structure and ground state.", "The ground state leaves out spin–orbit coupling, which is strong on Ru, and can change or remove the moments, and with them the order and any gap."]}, "run_times": {"this_property": ["The learned potential PET-OMat, relaxations of a supercell with a vacancy (79 atoms, 1 defect position): 37 s on 16 vCPUs (AMD EPYC).", "r²SCAN relaxation in a fixed cell, 2 runs (3×3×3 k-mesh, spin-polarised): 32 s (80 atoms, 4 steps) and 35 s (79 atoms, 5 steps) on 16 vCPUs (AMD EPYC).", "r²SCAN single point, 2 runs (20 atoms, spin-polarised): 8 s (108 k-points) and 51 s (864 k-points) on 4 vCPUs.", "r²SCAN single point, 2 runs (79 atoms, spin-polarised): 25 s (3×3×3 k-mesh) and 99 s (6×6×6 k-mesh) on 16 vCPUs (AMD EPYC).", "Together these used 65 vCPU-minutes.", "Its runs, timed or not, include those on the perfect crystal, but not any shared ones behind its element's energy."]}}